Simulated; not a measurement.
{"formula": "LaSc3(BO3)4", "space_group": "C2/c", "property": "orbital make-up of the electronic states", "method": {"name": "r²SCAN, with Löwdin's projections of the states", "program": "our DFT code", "known_error": "In our tests on 61 crystals, our DFT code and VASP agreed within 0.05 eV on a centre and 1 point on a share nine times in ten, but another choice of orbitals often changes a share by 10 to 60% of itself, and typically moves a centre by 0.1 eV, or by 0.3 for an early metal's d and 0.7 for a metal's p."}, "notes": ["Our DFT code projects the states on free atoms' orbitals, made orthogonal by Löwdin's method, and our own script averages over energy, so counts and shares are approximate.", "A shell's centre is the mean energy of the middle 80% of its filled states, over all its element's atoms, and its marks are the means around their 10% and 90% points. Its count includes its share of the bonds, so a formally empty shell has one too.", "What a shell has below the lowest energy that is counted, as in the 2s bands of N, O and F, is left out, so its count can be short.", "Energies are from the valence-band top, and states are counted down to −12 eV. A shell may have gaps between its marks, so its centre is a mean and needn't be a level. Weight in a distant band can pull a mark far out, and the centre too.", "The shares of the highest filled and the lowest empty state are means over any states that are degenerate with them. Those within 0.3 eV can differ, since a flatter band nearby can outweigh that state.", "The rest of the states lies in shells that aren't named, such as most elements' outer s, or in no orbital, as between the atoms. Most metals' empty p shells aren't projected on, so their neighbours' counts and shares take in part of that weight.", "The d shells of La and Sc are wide enough to take in part of the neighbours' states, so their weight in the filled states can be too high.", "The f shell of La is empty in the free atom, so its count is mixed in from other states, and its weight in the filled states depends much on the projection.", "r²SCAN puts the empty f levels of La too low, so their share of the lowest empty states can be too high.", "The remaining notes are on the crystal's structure and ground state.", "The gap in r²SCAN is typically 20 to 30% too narrow, by our tests."], "structure": {"cell": {"a": 7.732, "b": 9.886, "c": 12.071, "beta": 105.32}, "sites": [["La", "4e", 0, 0.0372, 0.25], ["Sc", "4e", 0, 0.575, 0.25], ["Sc", "8f", 0.0487, 0.2509, 0.5258], ["B", "8f", 0.2014, 0.3056, 0.2258], ["B", "8f", 0.246, 0.025, 0.0002], ["O", "8f", 0.0684, 0.24, 0.1468], ["O", "8f", 0.0994, 0.0922, 0.9334], ["O", "8f", 0.11, 0.4063, 0.9313], ["O", "8f", 0.1634, 0.2717, 0.7061], ["O", "8f", 0.2025, 0.4428, 0.2417], ["O", "8f", 0.245, 0.1145, 0.4935]], "relaxed_in": "r²SCAN", "starting_structure": "a measured one from the Crystallography Open Database"}, "values": {"filled_shells": {"La 5d": {"electrons_per_atom": 1.0, "centre_eV": -2.97, "lower_mark_eV": -5.4, "upper_mark_eV": -1.1}, "La 4f": {"electrons_per_atom": 0.2, "centre_eV": -2.01, "lower_mark_eV": -4.9, "upper_mark_eV": -0.5}, "Sc 3d": {"electrons_per_atom": 1.1, "centre_eV": -3.19, "lower_mark_eV": -5.7, "upper_mark_eV": -1.1}, "B 2p": {"electrons_per_atom": 1.0, "centre_eV": -4.41, "lower_mark_eV": -5.2, "upper_mark_eV": -3.1}, "O 2p": {"electrons_per_atom": 4.9, "centre_eV": -2.72, "lower_mark_eV": -5.6, "upper_mark_eV": -0.7}}, "shares_within_0.3_eV_of_the_valence_band_top_percent": {"O 2p": 95, "Sc 3d": 2, "La 5d": 1, "B 2p": 1, "the rest": 2}, "shares_within_0.3_eV_of_the_conduction_band_bottom_percent": {"La 4f": 69, "Sc 3d": 26, "O 2p": 2, "La 5d": 2, "B 2p": 1, "the rest": 1}, "shares_of_the_highest_filled_state_percent": {"O 2p": 97, "Sc 3d": 1, "the rest": 2}, "shares_of_the_lowest_empty_state_percent": {"Sc 3d": 58, "La 4f": 35, "O 2p": 3, "La 5d": 2, "the rest": 2}}, "ground_state": {"method": "r²SCAN", "program": "our DFT code", "energy_above_hull_meV_per_atom": 0, "magnetic_order": "none"}, "notes_on_the_results": {"notes": ["The remaining notes are on the crystal's structure and ground state.", "The crystal's relaxation began in space group Cc with 40 atoms in the primitive cell, and ended within 0.03 Å of the higher symmetry of space group C2/c."]}, "run_times": {"this_property": ["Our DFT code, r²SCAN single point with density of states (40 atoms, 75 k-points, 500-point k-mesh for the density of states): 3.0 min on 16 vCPUs (AMD EPYC)."]}}